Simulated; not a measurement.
{"formula": "Ba2BiCuS5", "space_group": "Cmc2_1", "property": "magnetic ground state among collinear orders", "method": {"name": "r²SCAN+rVV10", "program": "dft", "known_error": "On metals with no moment on V to Ni or in an f shell in our tests, it told rightly whether a magnet has a net moment or is an antiferromagnet in 4 of 7, gave moments to 7 of 18 that have no magnetic order, and made weak magnets' moments several times too large. Its competing phases and elements may have used any of our builds. Put on one zero, their energies agreed within 0.13 meV per atom in nine of ten, but about one magnetic run in fifty ended in another state."}, "notes": ["The moments are spins alone, and a site's is that within a sphere whose radius is about 0.4 of its atom's shortest bond.", "A label such as S1 counts that element's sites, in the structure's order.", "The values with spin–orbit coupling rest on a further run, with no atom moved and the spins started along c. All the others leave it out.", "r²SCAN+rVV10 can give a metal moments that are too large, or that the real one lacks, and can choose the wrong order."], "caution": "Some of these results are doubtful; see the notes after them.", "values": {"magnetic_order": "antiferromagnetic", "kind_of_order_is_decided_in_this_method": false, "net_moment_μB_per_formula_unit": 0.0, "site_moments_μB": {"Cu": [0.43, -0.43], "S1": [0.3, -0.3, 0.0], "S2": [0.04, -0.04], "S3": [0.16, -0.16], "S5": [0.2, -0.2]}, "with_spin_orbit": {"sizes_of_spin_moments_μB": {"Cu": 0.42, "S": {"from": 0.0, "to": 0.3}}}, "without_it_on_the_same_k_points": {"sizes_of_spin_moments_μB": {"Cu": 0.43, "S": {"from": 0.0, "to": 0.3}}}, "list_of_orders": [{"order": "parallel spins", "energy_meV_per_magnetic_atom": 0}, {"order": "spins opposed in none of the Cu–Cu pairs at 4.15 Å, none at 6.57 Å and all at 9.13 Å", "energy_meV_per_magnetic_atom": 1.4}, {"order": "the ground state's order (spins opposed in half of the Cu–Cu pairs at 4.15 Å, none at 6.57 Å and 1/4 at 9.13 Å)", "energy_meV_per_magnetic_atom": 2.4}, {"order": "spins opposed in none of the Cu–Cu pairs at 4.15 Å, half at 6.57 Å and none at 9.13 Å", "energy_meV_per_magnetic_atom": 4.1}, {"order": "spins opposed in all of the Cu–Cu pairs at 4.15 Å, none at 6.57 Å and half at 9.13 Å", "energy_meV_per_magnetic_atom": 15.8}]}, "structure": {"cell": {"a": 4.167, "b": 17.708, "c": 12.677}, "sites": [["Ba", "4a", 0, 0.1138, 0], ["Ba", "4a", 0, 0.1287, 0.3598], ["Bi", "4a", 0, 0.1998, 0.6616], ["Cu", "4a", 0, 0.4522, 0.2743], ["S", "4a", 0, 0.0277, 0.7092], ["S", "4a", 0, 0.2937, 0.0159], ["S", "4a", 0, 0.3248, 0.3165], ["S", "4a", 0, 0.345, 0.6787], ["S", "4a", 0, 0.4908, 0.9345]], "relaxed_in": "r²SCAN+rVV10", "starting_structure": "a calculated one from the Alexandria database"}, "ground_state": {"method": "r²SCAN+rVV10", "program": "dft", "energy_above_hull_meV_per_atom": 102}, "notes_on_the_results": {"notes": ["By their coarse meshes of k-points, the list's energies can be several meV off.", "The magnetic order is undecided, since the lowest states are too close to rank with confidence. One of them has a net moment of 1.4 μB per formula unit, and the values are for another. Spins are opposed in half of the Cu–Cu pairs at 4.17 Å. The spins form (110) layers 4.1 Å apart, two up and two down.", "This is the lowest state found from 11 collinear starts. The list's distances and energies, per Cu, are from rougher runs with fewer k-points, on the structure relaxed from parallel spins. With the two compared states relaxed and with the full k-points, this state lies 2.2 meV per Cu below parallel spins. The list leaves out further states, from +5.5 up.", "In its magnetic order, a distortion shifts atoms by up to 0.03 Å, which is averaged out in the structure that is given."]}}